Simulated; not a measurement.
{"formula": "Sr9Sn3N2", "space_group": "P-3m1", "property": "plasma frequency and Fermi velocity", "method": {"name": "r²SCAN", "program": "The DFT code and BoltzTraP2 26.3.1", "known_error": "In our tests on 28 metals, its plasma frequencies missed the measured ones by 13% in the median and were mostly too high, most of all in the magnets Fe and FeSn, at 1.7 and 2.6 times the measured."}, "notes": ["BoltzTraP2 interpolated the bands from 156 irreducible k-points. The sums over the Fermi surface are at 300 K, without spin–orbit coupling. The plasma frequency is Drude's, unscreened. All electrons are taken to have one mean free path λ, which isn't calculated. Correlations that make electrons heavier are left out.", "These are the figures of the magnetic order that is given, and can change much with that order."], "caution": "The crystal's structure or ground state is in some doubt; see the notes after the results.", "values": {"plasma_frequency_eV": 1.88, "rms_fermi_velocity_1e5_m_per_s": 2.94, "resistivity_times_mean_free_path_1e-16_ohm_m2": 47.0, "lowest_plasma_frequency_eV": 1.76, "highest_plasma_frequency_eV": 1.93, "resistivity_times_mean_free_path_along_best_axis_1e-16_ohm_m2": 44.0, "resistivity_times_mean_free_path_along_worst_axis_1e-16_ohm_m2": 54.7, "spin_polarisation_of_current_percent": -19}, "structure": {"cell": {"a": 7.44, "c": 9.137}, "sites": [["Sr", "3e", 0.5, 0, 0], ["Sr", "6i", 0.1746, 0.8254, 0.322], ["Sn", "1a", 0, 0, 0], ["Sn", "2d", "1/3", "2/3", 0.6626], ["N", "2d", "1/3", "2/3", 0.1708]], "relaxed_in": "r²SCAN", "starting_structure": "a calculated one from the Alexandria database"}, "ground_state": {"method": "r²SCAN", "program": "dft", "energy_above_hull_meV_per_atom": 0, "magnetic_order": "ferromagnetic"}, "notes_on_the_results": {"notes": ["The plasma frequency is 1.93 eV in the ab plane and 1.76 along c, with a root mean square of 1.88.", "The resistivity times λ is 44.0 × 10⁻¹⁶ Ω m² in the ab plane and 54.7 along c, with a harmonic mean of 47.0.", "The mean plasma frequency is 1.20 eV for the majority spin and 1.44 eV for the minority spin, which add in squares. In these sums the two spins have 0.31 and 0.18 states per eV and atom, with root-mean-square velocities of 2.36 and 3.71 × 10⁵ m/s. With one relaxation time, the current's spin polarisation is 19%, in favour of the minority spin.", "The remaining notes are on the crystal's structure and ground state.", "DFT often gives a metal weak moments that the real one lacks, so this one's may not be real."]}, "run_times": {"this_property": ["r²SCAN single point with band energies, 5 runs (14 atoms, 288 k-points, spin-polarised): from 19 s (bands at 31 k-points) to 67 s (bands at 320 k-points) on 16 vCPUs (AMD EPYC), summing to 3.9 min.", "BoltzTraP2, band interpolation and Boltzmann transport, 3 runs (14 atoms): from 3 s (10 bands, 31 irreducible k-points) to 3 s (11 bands, 156 irreducible k-points) on 4 vCPUs (AMD EPYC), summing to 9 s.", "Together these used 63 vCPU-minutes."]}}